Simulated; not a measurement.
{"formula": "BiFeO3", "space_group": "R3c", "property": "magnetocrystalline anisotropy and orbital moments", "method": {"name": "r²SCAN with spin–orbit coupling, in the projected form, by second variation, without the spins' canting", "program": "dft", "known_error": "On insulators with first-row d³ or high-spin d⁵ ions in our tests, it missed the measured anisotropy by up to 0.35 meV per magnetic atom. On eight of those in the DFT code, second variation missed by up to 0.13 meV, which was half of that crystal's measured value, and gave the wrong sign for one with a tiny anisotropy. r²SCAN has no unique form for spins that can tilt. On 60 random magnets with small cells, in the DFT code but with older PAW data and coarser k-meshes, the spin–orbit part in its multicollinear form, which we trust less, differed from the projected form's by a median of 21%, and had the other sign for 6."}, "notes": ["In the calculated order, spins are opposed in all of the Fe–Fe pairs at 3.97 Å and in none at 5.59 Å. The real crystal's pattern can be another.", "With so heavy an element, second variation can be a third off a self-consistent result.", "The anisotropy is for 0 K, and includes the dipolar energy. We haven't tested the orbital moments against measurements.", "The remaining notes are on the crystal's structure and ground state.", "In our tests on oxides, the gap in r²SCAN with a U missed measured ones by 0.5 eV on average, and was about as often too wide as too narrow.", "r²SCAN+U can choose the wrong magnetic order, or give one to a crystal that really has none."], "caution": "Some of these results are doubtful; see the notes after them.", "structure": {"cell": {"a": 5.586, "c": 13.906}, "sites": [["Bi", "6a", 0, 0, 0], ["Fe", "6a", 0, 0, 0.2207], ["O", "18b", 0.1094, 0.352, 0.2854]], "relaxed_in": "r²SCAN+U (U = 2.5 eV on Fe)", "starting_structure": "a measured one from the Crystallography Open Database"}, "values": {"anisotropy_constant_MJ_per_m3": -0.057, "anisotropy_energy_meV_per_magnetic_atom": -0.022, "easy_plane_at_right_angles_to": "c", "direction_is_clear_of_the_known_error": false, "orbital_moments_μB": {"spins along c": {"Fe": 0.018}, "spins along a": {"Fe": 0.018}}}, "ground_state": {"method": "r²SCAN+U", "program": "dft", "energy_above_hull_meV_per_atom": 4, "magnetic_order": "antiferromagnetic"}, "notes_on_the_results": {"notes": ["Spin–orbit coupling is added to the collinear state by second variation. In r²SCAN the spin moments within atomic spheres are Fe ±3.77, O ±0.06 μB. This calculation leaves out the U, so its moments and gap differ from the ground state's. Without spin–orbit coupling, and on a rough k-mesh, the gap is about 2.0 eV.", "The spins come out lying in the plane at right angles to c. Along c they cost 0.0223 meV per magnetic atom more, so K = −0.057 MJ/m³, to within about 0.032 from the k-points and their smearing. K is too near its error, so which direction is easier isn't settled.", "In meV per magnetic atom, the energy along a less that along c is made of −0.0141 from spin–orbit coupling in second variation and −0.0082 from the dipolar fields between the atoms (without a sample's shape). Half the change in each element's spin–orbit energy is Bi −0.0364, Fe +0.0052, O +0.0122. That splits what two elements cause together equally between them, and would add up to the first part if second order were exact.", "Orbital moments are means over a site's atoms, projected on orthogonalised (Löwdin) atomic orbitals, in second variation, and positive where parallel to the atom's spin.", "The dipolar part is summed over the spin density of the run without spin–orbit coupling. It leaves out each atom's field on itself, taking an atom to be all the points that lie nearest to it. With touching spheres as the atoms, it would be −0.0045 meV per magnetic atom, in place of −0.0082.", "In its projected form, r²SCAN sees the spin density only along the direction that is being tested, so a tilt of the spins away from that direction has no exchange field. Symmetry lets the spins cant when they lie along some of these directions. The projected form leaves out the energy of that canting, which can exceed the whole anisotropy, and reverse its sign. Second variation in the multicollinear form, which includes canting but can also give an ion a false anisotropy, above all one of spin ½, would make the whole energy along a less that along c −0.060 meV per magnetic atom, in place of −0.022.", "The finest k-mesh has 512 points, with a smearing of 0.05 eV. The directions are compared by their free energies at that smearing. The PAW data and the cutoff, of 594 eV, are the defaults of the DFT code."]}, "run_times": {"this_property": ["r²SCAN single point (10 atoms, 4×4×4 k-mesh, spin-polarised): 12 s on 4 vCPUs (Intel Xeon).", "NumPy and SciPy, dipolar sum over the spin density: 7 s on 4 vCPUs (Intel Xeon).", "r²SCAN single point with force-theorem magnetic anisotropy, continued from the converged state, 2 runs (10 atoms, 4×4×4 k-mesh, 8×8×8 k-mesh for the non-self-consistent bands, spin-polarised): 88 s to 2.3 min each on 4 vCPUs (Intel Xeon).", "Together these used 16 vCPU-minutes."]}}